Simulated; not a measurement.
{"formula": "CoNi2Rh9", "space_group": "P4/mmm", "property": "plasma frequency and Fermi velocity", "method": {"name": "r²SCAN", "program": "The DFT code and BoltzTraP2 26.3.1", "known_error": "In our tests on 28 metals, its plasma frequencies missed the measured ones by 13% in the median and were mostly too high, most of all in the magnets Fe and FeSn, at 1.7 and 2.6 times the measured."}, "notes": ["BoltzTraP2 interpolated the bands from 5525 irreducible k-points. The sums over the Fermi surface are at 300 K, without spin–orbit coupling. The plasma frequency is Drude's, unscreened. All electrons are taken to have one mean free path λ, which isn't calculated. Correlations that make electrons heavier are left out.", "These are the figures of the magnetic order that is given, and can change much with that order.", "The remaining notes are on the crystal's structure and ground state.", "r²SCAN puts the magnetic metals Cr, Fe and Co too low in energy beside many of their compounds, so one that has been made can seem unstable, most of all where that element is among its competing phases.", "r²SCAN can give a metal moments that are too large, or that the real one lacks, and can choose the wrong order."], "structure": {"cell": {"a": 3.757, "c": 11.206}, "sites": [["Co", "1a", 0, 0, 0], ["Ni", "2g", 0, 0, 0.3342], ["Rh", "1c", 0.5, 0.5, 0], ["Rh", "2e", 0, 0.5, 0.5], ["Rh", "2h", 0.5, 0.5, 0.3333], ["Rh", "4i", 0, 0.5, 0.166]], "relaxed_in": "r²SCAN", "starting_structure": "a calculated one from the Alexandria database"}, "values": {"plasma_frequency_eV": 6.48, "rms_fermi_velocity_1e5_m_per_s": 4.87, "resistivity_times_mean_free_path_1e-16_ohm_m2": 6.27, "lowest_plasma_frequency_eV": 6.33, "highest_plasma_frequency_eV": 6.56, "resistivity_times_mean_free_path_along_best_axis_1e-16_ohm_m2": 6.1, "resistivity_times_mean_free_path_along_worst_axis_1e-16_ohm_m2": 6.65, "spin_polarisation_of_current_percent": 8}, "ground_state": {"method": "r²SCAN", "program": "dft", "energy_above_hull_meV_per_atom": 24, "magnetic_order": "ferromagnetic"}, "notes_on_the_results": {"notes": ["The plasma frequency is 6.56 eV in the ab plane and 6.33 along c, with a root mean square of 6.48.", "The resistivity times λ is 6.10 × 10⁻¹⁶ Ω m² in the ab plane and 6.65 along c, with a harmonic mean of 6.27.", "The mean plasma frequency is 4.77 eV for the majority spin and 4.39 eV for the minority spin, which add in squares. In these sums the two spins have 0.31 and 0.58 states per eV and atom, with root-mean-square velocities of 6.09 and 4.08 × 10⁵ m/s. With one relaxation time, the current's spin polarisation is 8%, in favour of the majority spin."]}, "run_times": {"this_property": ["r²SCAN single point with band energies, 35 runs (12 atoms, 588 k-points, spin-polarised): from 12 s (bands at 56 k-points) to 1.9 min (bands at 320 k-points) on 16 vCPUs, summing to 30 min.", "BoltzTraP2, band interpolation and Boltzmann transport, 5 runs (12 atoms): from 9 s (33 bands, 56 irreducible k-points) to 51 s (33 bands, 2,052 irreducible k-points) on 4 vCPUs (Intel Xeon), summing to 1.9 min.", "BoltzTraP2, band interpolation and Boltzmann transport (12 atoms, 33 bands, 5,525 irreducible k-points): 2.9 min on 32 vCPUs (AMD EPYC).", "Together these used 9.8 vCPU-hours."]}}